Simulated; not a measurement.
{"formula": "Sr2MgCu2Zn", "space_group": "Ibam", "property": "Bader charges", "method": {"name": "r²SCAN, with Bader's analysis of the density", "program": "our DFT code", "known_error": "In our tests on over 100 crystals, our DFT code's and VASP's mean charges of an element differed by 0.01 e in the median, and by about 0.3 e at most, in perchlorates, where our DFT code's match a calculation with all the electrons."}, "notes": ["A Bader charge is not an oxidation state: in a salt it's usually smaller, and in an alloy it also counts how the atoms share the space.", "Our own script averages the atoms' charges, and gives any maximum of the density on a bond between two like atoms of a non-metal or metalloid to those atoms.", "Electrons between the atoms, as in an electride, count as an atom's unless the density has a maximum there."], "values": {"mean_charges_e": {"Sr": 1.23, "Mg": 1.3, "Cu": -1.69, "Zn": -0.38}, "mean_basin_volumes_Å3": {"Sr": 23.7, "Mg": 8.8, "Cu": 36.0, "Zn": 20.6}}, "structure": {"cell": {"a": 6.085, "b": 15.349, "c": 6.377}, "sites": [["Sr", "8j", 0.2455, 0.3336, 0], ["Mg", "4a", 0, 0, 0.25], ["Cu", "8j", 0.2327, 0.5929, 0], ["Zn", "4b", 0.5, 0, 0.25]], "relaxed_in": "r²SCAN", "starting_structure": "a calculated one from the Alexandria database"}, "ground_state": {"method": "r²SCAN", "program": "our DFT code", "energy_above_hull_meV_per_atom": 76, "magnetic_order": "none"}, "run_times": {"this_property": ["Our DFT code, r²SCAN single point with Bader charges (12 atoms, 320 k-points): 11 s on 16 vCPUs (AMD EPYC)."]}}